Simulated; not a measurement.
{"formula": "Si(CN2)2", "space_group": "Pn-3m", "property": "point defect", "of": {"defect": "O on N's site"}, "method": {"name": "r²SCAN supercell at one k-point, searched from several starting structures in PBEsol, corrected for its size, and set against HSE06's band edges", "program": "VASP 6.6.1, with our DFT code for the band edges and the permittivity, and pydefect 0.10.1 for the correction", "known_error": "Twenty donors' levels were 0.15 eV from measured ones on average, but the seven deeper than 0.1 eV were 0.4 off and the worst 1.4; formation energies were 0.5 eV off for Schottky and Frenkel pairs, nearly all in halides, and a like calculation of neutral oxygen vacancies was 0.8 eV off."}, "notes": ["Charges from +1 to −1 were calculated, in a supercell of 56 atoms whose images lie 11.5 Å apart. There, at one mean-value k-point, away from Γ, VASP relaxed seven defect structures with PBEsol, and then, with r²SCAN, the best at each charge that the defect held. A relaxation stops, often at its first step in the second functional, once it is predicted to gain under 4 meV more in the first or 8 meV in the second, and that gain is counted. One that runs out of steps may have up to 50 meV left. The size correction (after Kumagai and Oba) uses a static permittivity of 4.5.", "Only the nearest neighbours are listed, so longer bonds may be left out.", "The remaining notes are on the crystal's structure and ground state.", "The gap in r²SCAN is typically 20 to 30% too narrow, by our tests."], "caution": "Some of these results are doubtful; see the notes after them.", "values": {"stable_charges": null, "transition_levels": null, "formation_energy_with_fermi_level_at_valence_band_top_eV": null, "formation_energy_with_fermi_level_in_mid_gap_eV": null}, "structure": {"origin_choice": 2, "cell": {"a": 6.641}, "sites": [["Si", "2a", 0.25, 0.25, 0.25], ["C", "4b", 0, 0, 0], ["N", "8e", 0.1043, 0.1043, 0.1043]], "relaxed_in": "r²SCAN", "starting_structure": "a calculated one from the Materials Project"}, "ground_state": {"method": "r²SCAN", "program": "our DFT code", "energy_above_hull_meV_per_atom": 222, "magnetic_order": "none"}, "notes_on_the_results": {"notes": ["The perfect crystal gains by a distortion that a defect or a carrier set off in another calculation, so it is probably unstable at 0 K, and these numbers are for the undistorted form.", "The band edges are HSE06's, by our DFT code, 5.6 eV apart. Aligned by the mean electrostatic potential, HSE06's valence-band top lies 0.55 eV below r²SCAN's, and its conduction-band bottom 0.19 eV above r²SCAN's, whose gap is 4.82 eV with the supercell's settings. Unless it is said below, a deep level stays put while those edges move, so its depth changes by that edge's shift.", "The defect's levels aren't settled, since at a charge of −1 the whole cell rearranged. Started from the same rearrangement, the perfect supercell gains nothing that matters in PBEsol, so the rearrangement is the defect's own, and reaches too far for this cell.", "The study goes on without counting those runs of the defect, so none of the numbers below is settled. As the Fermi level rises through the gap, the defect's charge goes from +1 to 0, then −1. (+1/0) lies 2.40 eV above the valence-band top and 3.17 eV below the conduction-band bottom. (0/−1) lies 3.78 eV above the valence-band top and 1.79 eV below the conduction-band bottom. A missing state could only deepen the donor level.", "At a charge of +1, it has 1 C at 1.20 Å and 1 Si at 1.75 Å, where N had 1 C at 1.20 Å and 1 Si at 1.68 Å. At a charge of 0, with one unpaired electron and 57% of the atoms' spin on one C, it has 1 C at 1.33 Å and 1 Si at 1.67 Å, where N had 1 C at 1.20 Å and 1 Si at 1.68 Å, and lies 0.6 Å off the site. At a charge of −1, it has 1 C at 1.54 Å and 1 Si at 1.60 Å, where N had 1 C at 1.20 Å and 1 Si at 1.68 Å, and lies 0.6 Å off the site.", "Formation energy, not settled: 2.76 eV with the Fermi level in mid-gap (0.36 eV at the valence-band top and 0.97 eV at the conduction-band bottom), with chemical potentials, counted from the elements at 0 K, of −3.17 eV for O and 0.00 eV for N, in equilibrium with elemental C, solid Si₃N₄ from the Materials Project and solid Si₂ON₂ from the Materials Project. By these energies the crystal can't form from N₂ at 1000 K and 1 bar (−1.03 eV for N), so, of the growths that its competing phases allow, the one that needs the least of that gas is taken, whether or not it is the best. These energies put the crystal 216 meV per atom above its competing phases of other formulas, so it is taken as level with them, which narrows the chemical potentials' range or fixes them.", "At a charge of +1 the defect can capture an electron from the conduction-band bottom, which frees 3.17 eV. Its luminescence isn't settled, since its levels aren't, so these numbers are only for information. The atoms then move, by 5.0 amu^½ Å in mass-weighted distance, and give 2.68 eV to phonons, so the emission peaks at 0.48 eV. Of that relaxation, 0.26 eV is the correction for the cell's size, mostly for the ions' polarisation beyond it. The motion and its forces are only those within the cell. By the forces that set off that motion, the phonons' mean energy is 37 meV, and so the Huang–Rhys factor is 72. That makes the band 0.75 eV wide at half its height in the cold, and 0.95 eV at 300 K. The two states' parabolas cross 0.02 eV up, which is the classical barrier to capture without light. Any error in HSE06's gap passes into these energies.", "At a charge of −1 at least one starting structure didn't settle, or rearranged the whole cell, and is left out.", "These further numbers aren't settled. Another state at a charge of −1 isn't counted, since the whole cell rearranged. If it is counted, then by r²SCAN's own states, at +1, 0 and −1, (0/−1) lies 2.75 eV above the valence-band top. The formation energy in mid-gap is then 2.72 eV, under the conditions of growth that favour the defect most."]}, "run_times": {"this_property": ["Our DFT code, r²SCAN single point (14 atoms, 32 k-points): 8 s on 4 vCPUs (Intel Xeon Platinum 8375C).", "Our DFT code, HSE06 single point with band energies (14 atoms, 3×3×3 k-mesh, bands at 5 k-points): 19 s on 16 vCPUs (AMD EPYC).", "Our DFT code, r²SCAN single point with band energies (14 atoms, 54 k-points, bands at 4 k-points): 4 s on 4 vCPUs (Intel Xeon 6975P-C).", "Our DFT code, r²SCAN DFPT Γ-point phonons, permittivity and Born charges with their ground state (14 atoms, 32 k-points, further k-points of its own for the field's response): 32 s on 4 vCPUs (Intel Xeon 6975P-C).", "pydefect, finite-size charge corrections, 9 runs: 2 s each on 4 vCPUs (AMD EPYC), summing to 18 s.", "Its runs, timed or not, include those on the perfect crystal, and any on an element, but not those behind its hull of competing phases."]}}